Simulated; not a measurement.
{"material": "amorphous Ga₀.₆Ti₀.₄O₁.₇ on GaN", "family": "amorphous insulators on GaN and silicon carbide", "design": {"channel": "GaN", "host": "Ga", "guest": "Ti", "share": 0.4, "nitrogen": 0}, "what": "one periodic stack of amorphous Ga₀.₆Ti₀.₄O₁.₇ and GaN(0001), with two interfaces", "formula": "Ga146Ti17H18N120O82", "method": "Quenched from the melt with the learned potential PET-MAD, and partly relaxed in r²SCAN with the channel's inner planes held. The barriers use this stack's line-up, HSE06 edges for the channel, and dielectric-dependent PBE0 edges for the vibrating glass. The channel is two mirrored halves, whose backs are capped with hydrogen and face each other across a gap.", "check_against_measurements": {"summary": "Barriers for holes were compared with 18 photoemission values from three groups, mostly of simple oxides on GaN. A change of insulator within one group's values was 0.63 eV off, against 1.03 eV for predicting no change, but among the metal oxides alone it was hardly better than predicting no change. Barriers for electrons failed the same check (1.6 eV off, no better than no change), and oxynitrides, the interface's own dipole and the other properties are unchecked.", "properties": {"barrier for holes": {"bar": "missed, with an error in a change of 0.63 eV, where 0.5 was allowed and predicting no change gives 1.03", "least_change_taken_as_resolved": "0.65 eV"}}, "failed": {"barrier for electrons": "an error in a change of 1.63 eV, against a bar of 0.50 and 1.60 for predicting no change"}}, "known_limit": "Against 12 measured cases on GaN and SiC, ten of this method's conduction edges were within about 0.8 eV, as often high as low. MgO's was about 3 eV too low, and that of an oxide of Al and Ti 1.5 eV too high. So a change in the barrier for electrons between insulators was no better than predicting none.", "caveats": ["By our own rule, a cell is partly crystallised if its cations' strongest Bragg peak is over half a perfect crystal's. Glassy ones have 0.15 to 0.4 of it, and some lie between.", "The hybrid's gaps of these glasses can miss those of real films by about 2 eV either way. Silica's is 9.9 eV against a measured 8.9 (Afanas'ev and Stesmans, 2000), and MgO's barriers on GaN are 2.3 eV for holes and 0.1 for electrons, against a measured 1.2 and 2.8 (Supardan and colleagues, 2019)."], "against_photoemission": "This very pair wasn't compared. In the check's Ga₂O₃ on GaN, the insulator's conduction edge over the channel's valence edge is 0.38 eV below one group's measured value, and the barrier for holes is within 0.1 eV of one group's measured value. This design may miss by another amount.", "quench_ps": 13.8, "partly_crystallised": false, "strongest_bragg_peak_of_the_cations": 0.341, "barriers_ev": {"electrons": 1.204, "holes": 1.207}, "r2scan_gap_at_one_k_point_ev": 2.35, "largest_force_left_ev_angstrom": 0.105, "structure_from_learned_potential": {"lattice_angstrom": [[9.567, 5.524, 0.0], [-9.567, 5.524, 0.0], [0.0, 0.0, 46.017]], "sites_fractional": [["Ga", 0.0026, 0.499, 0.6073], ["Ga", 0.1739, 0.8349, 0.6105], ["Ga", 0.0024, 0.9988, 0.6097], ["Ga", 0.1647, 0.33, 0.6083], ["Ga", 0.3392, 0.6674, 0.6095], ["Ga", 0.3331, 0.1698, 0.6082], ["Ga", 0.5018, 0.4995, 0.6106], ["Ga", 0.6713, 0.8345, 0.6086], ["Ga", 0.5055, 0.0016, 0.6089], ["Ga", 0.6633, 0.3315, 0.6109], ["Ga", 0.8399, 0.6689, 0.6096], ["Ga", 0.8369, 0.172, 0.6121], ["N", 0.1718, 0.6673, 0.5956], ["N", 0.3383, 0.0028, 0.5965], ["N", 0.1651, 0.1651, 0.5945], ["N", 0.3339, 0.4979, 0.596], ["N", 0.5031, 0.8348, 0.5949], ["N", 0.5022, 0.335, 0.5952], ["N", 0.6706, 0.6661, 0.5964], ["N", 0.8377, 0.0054, 0.5967], ["N", 0.6703, 0.1691, 0.5963], ["N", 0.8318, 0.497, 0.5964], ["N", 0.0066, 0.8349, 0.5955], ["N", 0.9999, 0.3321, 0.5949], ["Ga", 0.1679, 0.6673, 0.5532], ["Ga", 0.3338, 0.0002, 0.5536], ["Ga", 0.1661, 0.1662, 0.5528], ["Ga", 0.3336, 0.4997, 0.5535], ["Ga", 0.5002, 0.8335, 0.553], ["Ga", 0.5008, 0.3339, 0.5533], ["Ga", 0.667, 0.6661, 0.5536], ["Ga", 0.8345, 0.0018, 0.5539], ["Ga", 0.6678, 0.1675, 0.5538], ["Ga", 0.8323, 0.4992, 0.5536], ["Ga", 0.0011, 0.8337, 0.5534], ["Ga", 0.9995, 0.3324, 0.553], ["N", 0.0, 0.5, 0.5394], ["N", 0.1667, 0.8333, 0.5394], ["N", 0.0, 0.0, 0.5394], ["N", 0.1667, 0.3333, 0.5394], ["N", 0.3333, 0.6667, 0.5394], ["N", 0.3333, 0.1667, 0.5394], ["N", 0.5, 0.5, 0.5394], ["N", 0.6667, 0.8333, 0.5394], ["N", 0.5, 0.0, 0.5394], ["N", 0.6667, 0.3333, 0.5394], ["N", 0.8333, 0.6667, 0.5394], ["N", 0.8333, 0.1667, 0.5394], ["Ga", 0.0, 0.5, 0.4968], ["Ga", 0.1667, 0.8333, 0.4968], ["Ga", 0.0, 0.0, 0.4968], ["Ga", 0.1667, 0.3333, 0.4968], ["Ga", 0.3333, 0.6667, 0.4968], ["Ga", 0.3333, 0.1667, 0.4968], ["Ga", 0.5, 0.5, 0.4968], ["Ga", 0.6667, 0.8333, 0.4968], ["Ga", 0.5, 0.0, 0.4968], ["Ga", 0.6667, 0.3333, 0.4968], ["Ga", 0.8333, 0.6667, 0.4968], ["Ga", 0.8333, 0.1667, 0.4968], ["N", 0.1667, 0.6667, 0.4829], ["N", 0.3333, 1.0, 0.4829], ["N", 0.1667, 0.1667, 0.4829], ["N", 0.3333, 0.5, 0.4829], ["N", 0.5, 0.8333, 0.4829], ["N", 0.5, 0.3333, 0.4829], ["N", 0.6667, 0.6667, 0.4829], ["N", 0.8333, 1.0, 0.4829], ["N", 0.6667, 0.1667, 0.4829], ["N", 0.8333, 0.5, 0.4829], ["N", 0.0, 0.8333, 0.4829], ["N", 1.0, 0.3333, 0.4829], ["Ga", 0.1667, 0.6667, 0.4404], ["Ga", 0.3333, 1.0, 0.4404], ["Ga", 0.1667, 0.1667, 0.4404], ["Ga", 0.3333, 0.5, 0.4404], ["Ga", 0.5, 0.8333, 0.4404], ["Ga", 0.5, 0.3333, 0.4404], ["Ga", 0.6667, 0.6667, 0.4404], ["Ga", 0.8333, 1.0, 0.4404], ["Ga", 0.6667, 0.1667, 0.4404], ["Ga", 0.8333, 0.5, 0.4404], ["Ga", 0.0, 0.8333, 0.4404], ["Ga", 1.0, 0.3333, 0.4404], ["N", 0.0, 0.5, 0.4265], ["N", 0.1667, 0.8333, 0.4265], ["N", 0.0, 0.0, 0.4265], ["N", 0.1667, 0.3333, 0.4265], ["N", 0.3333, 0.6667, 0.4265], ["N", 0.3333, 0.1667, 0.4265], ["N", 0.5, 0.5, 0.4265], ["N", 0.6667, 0.8333, 0.4265], ["N", 0.5, 0.0, 0.4265], ["N", 0.6667, 0.3333, 0.4265], ["N", 0.8333, 0.6667, 0.4265], ["N", 0.8333, 0.1667, 0.4265], ["Ga", 0.0, 0.5, 0.384], ["Ga", 0.1667, 0.8333, 0.384], ["Ga", 0.0, 0.0, 0.384], ["Ga", 0.1667, 0.3333, 0.384], ["Ga", 0.3333, 0.6667, 0.384], ["Ga", 0.3333, 0.1667, 0.384], ["Ga", 0.5, 0.5, 0.384], ["Ga", 0.6667, 0.8333, 0.384], ["Ga", 0.5, 0.0, 0.384], ["Ga", 0.6667, 0.3333, 0.384], ["Ga", 0.8333, 0.6667, 0.384], ["Ga", 0.8333, 0.1667, 0.384], ["N", 0.1667, 0.6667, 0.3701], ["N", 0.3333, 1.0, 0.3701], ["N", 0.1667, 0.1667, 0.3701], ["N", 0.3333, 0.5, 0.3701], ["N", 0.5, 0.8333, 0.3701], ["N", 0.5, 0.3333, 0.3701], ["N", 0.6667, 0.6667, 0.3701], ["N", 0.8333, 1.0, 0.3701], ["N", 0.6667, 0.1667, 0.3701], ["N", 0.8333, 0.5, 0.3701], ["N", 0.0, 0.8333, 0.3701], ["N", 1.0, 0.3333, 0.3701], ["H", 0.3333, 1.0, 0.3479], ["H", 0.1667, 0.1667, 0.3479], ["H", 0.3333, 0.5, 0.3479], ["H", 0.5, 0.8333, 0.3479], ["H", 0.6667, 0.6667, 0.3479], ["H", 0.6667, 0.1667, 0.3479], ["H", 0.8333, 0.5, 0.3479], ["H", 0.0, 0.8333, 0.3479], ["H", 1.0, 0.3333, 0.3479], ["Ga", 0.9922, 0.4945, 0.9998], ["Ga", 0.1636, 0.8316, 0.0005], ["Ga", 0.9969, 0.997, 0.001], ["Ga", 0.1664, 0.3326, 0.999], ["Ga", 0.3298, 0.6661, 0.0002], ["Ga", 0.3328, 0.1692, 0.998], ["Ga", 0.4977, 0.5012, 0.0003], ["Ga", 0.6618, 0.8306, 0.0031], ["Ga", 0.4982, 0.0008, 0.0035], ["Ga", 0.6645, 0.3325, 0.9983], ["Ga", 0.8323, 0.6646, 0.9996], ["Ga", 0.8337, 0.1667, 0.0012], ["N", 0.161, 0.6625, 0.0132], ["N", 0.3288, 0.0019, 0.0142], ["N", 0.1653, 0.1653, 0.013], ["N", 0.3302, 0.5002, 0.014], ["N", 0.4951, 0.832, 0.0154], ["N", 0.4995, 0.3344, 0.013], ["N", 0.665, 0.6645, 0.0143], ["N", 0.831, 0.9989, 0.0147], ["N", 0.6668, 0.168, 0.0142], ["N", 0.8277, 0.4959, 0.0142], ["N", 0.9994, 0.8327, 0.0146], ["N", 0.0017, 0.3317, 0.014], ["Ga", 0.1657, 0.6658, 0.0561], ["Ga", 0.3318, 0.0007, 0.0565], ["Ga", 0.1671, 0.1668, 0.0558], ["Ga", 0.3328, 0.4999, 0.0563], ["Ga", 0.4991, 0.8327, 0.0573], ["Ga", 0.5004, 0.3333, 0.0558], ["Ga", 0.6669, 0.6657, 0.0566], ["Ga", 0.8336, 0.0003, 0.0569], ["Ga", 0.6674, 0.1679, 0.0566], ["Ga", 0.8323, 0.4992, 0.0561], ["Ga", 0.9999, 0.833, 0.0565], ["Ga", 0.001, 0.3335, 0.0563], ["N", 0.0, 0.5, 0.0703], ["N", 0.1667, 0.8333, 0.0703], ["N", 0.0, 0.0, 0.0703], ["N", 0.1667, 0.3333, 0.0703], ["N", 0.3333, 0.6667, 0.0703], ["N", 0.3333, 0.1667, 0.0703], ["N", 0.5, 0.5, 0.0703], ["N", 0.6667, 0.8333, 0.0703], ["N", 0.5, 0.0, 0.0703], ["N", 0.6667, 0.3333, 0.0703], ["N", 0.8333, 0.6667, 0.0703], ["N", 0.8333, 0.1667, 0.0703], ["Ga", 0.0, 0.5, 0.1129], ["Ga", 0.1667, 0.8333, 0.1129], ["Ga", 0.0, 0.0, 0.1129], ["Ga", 0.1667, 0.3333, 0.1129], ["Ga", 0.3333, 0.6667, 0.1129], ["Ga", 0.3333, 0.1667, 0.1129], ["Ga", 0.5, 0.5, 0.1129], ["Ga", 0.6667, 0.8333, 0.1129], ["Ga", 0.5, 0.0, 0.1129], ["Ga", 0.6667, 0.3333, 0.1129], ["Ga", 0.8333, 0.6667, 0.1129], ["Ga", 0.8333, 0.1667, 0.1129], ["N", 0.1667, 0.6667, 0.1268], ["N", 0.3333, 1.0, 0.1268], ["N", 0.1667, 0.1667, 0.1268], ["N", 0.3333, 0.5, 0.1268], ["N", 0.5, 0.8333, 0.1268], ["N", 0.5, 0.3333, 0.1268], ["N", 0.6667, 0.6667, 0.1268], ["N", 0.8333, 1.0, 0.1268], ["N", 0.6667, 0.1667, 0.1268], ["N", 0.8333, 0.5, 0.1268], ["N", 0.0, 0.8333, 0.1268], ["N", 1.0, 0.3333, 0.1268], ["Ga", 0.1667, 0.6667, 0.1693], ["Ga", 0.3333, 1.0, 0.1693], ["Ga", 0.1667, 0.1667, 0.1693], ["Ga", 0.3333, 0.5, 0.1693], ["Ga", 0.5, 0.8333, 0.1693], ["Ga", 0.5, 0.3333, 0.1693], ["Ga", 0.6667, 0.6667, 0.1693], ["Ga", 0.8333, 1.0, 0.1693], ["Ga", 0.6667, 0.1667, 0.1693], ["Ga", 0.8333, 0.5, 0.1693], ["Ga", 0.0, 0.8333, 0.1693], ["Ga", 1.0, 0.3333, 0.1693], ["N", 0.0, 0.5, 0.1832], ["N", 0.1667, 0.8333, 0.1832], ["N", 0.0, 0.0, 0.1832], ["N", 0.1667, 0.3333, 0.1832], ["N", 0.3333, 0.6667, 0.1832], ["N", 0.3333, 0.1667, 0.1832], ["N", 0.5, 0.5, 0.1832], ["N", 0.6667, 0.8333, 0.1832], ["N", 0.5, 0.0, 0.1832], ["N", 0.6667, 0.3333, 0.1832], ["N", 0.8333, 0.6667, 0.1832], ["N", 0.8333, 0.1667, 0.1832], ["Ga", 0.0, 0.5, 0.2258], ["Ga", 0.1667, 0.8333, 0.2258], ["Ga", 0.0, 0.0, 0.2258], ["Ga", 0.1667, 0.3333, 0.2258], ["Ga", 0.3333, 0.6667, 0.2258], ["Ga", 0.3333, 0.1667, 0.2258], ["Ga", 0.5, 0.5, 0.2258], ["Ga", 0.6667, 0.8333, 0.2258], ["Ga", 0.5, 0.0, 0.2258], ["Ga", 0.6667, 0.3333, 0.2258], ["Ga", 0.8333, 0.6667, 0.2258], ["Ga", 0.8333, 0.1667, 0.2258], ["N", 0.1667, 0.6667, 0.2397], ["N", 0.3333, 1.0, 0.2397], ["N", 0.1667, 0.1667, 0.2397], ["N", 0.3333, 0.5, 0.2397], ["N", 0.5, 0.8333, 0.2397], ["N", 0.5, 0.3333, 0.2397], ["N", 0.6667, 0.6667, 0.2397], ["N", 0.8333, 1.0, 0.2397], ["N", 0.6667, 0.1667, 0.2397], ["N", 0.8333, 0.5, 0.2397], ["N", 0.0, 0.8333, 0.2397], ["N", 1.0, 0.3333, 0.2397], ["H", 0.3333, 1.0, 0.2618], ["H", 0.1667, 0.1667, 0.2618], ["H", 0.3333, 0.5, 0.2618], ["H", 0.5, 0.8333, 0.2618], ["H", 0.6667, 0.6667, 0.2618], ["H", 0.6667, 0.1667, 0.2618], ["H", 0.8333, 0.5, 0.2618], ["H", 0.0, 0.8333, 0.2618], ["H", 1.0, 0.3333, 0.2618], ["O", 0.4805, 0.6091, 0.7053], ["O", 0.2112, 0.5391, 0.6882], ["O", 0.2583, 0.3479, 0.8474], ["O", 0.8559, 0.6663, 0.9612], ["O", 0.619, 0.1319, 0.7067], ["Ti", 0.4383, 0.7511, 0.8261], ["O", 0.7973, 0.9926, 0.9078], ["Ga", 0.9938, 0.8187, 0.9444], ["O", 0.9234, 0.5478, 0.6992], ["O", 0.8654, 0.6189, 0.7592], ["O", 0.8998, 0.5436, 0.8504], ["O", 0.3887, 0.59, 0.8004], ["Ga", 0.4925, 0.1785, 0.9341], ["Ti", 0.3892, 0.3083, 0.8739], ["O", 0.1512, 0.6573, 0.7373], ["O", 0.6535, 0.8326, 0.9629], ["O", 0.9756, 0.2946, 0.8511], ["Ga", 0.7932, 0.8958, 0.8309], ["O", 0.491, 0.729, 0.8621], ["O", 0.7212, 0.804, 0.7541], ["O", 0.8237, 0.7572, 0.7025], ["O", 0.2513, 0.4572, 0.7413], ["Ti", 0.0068, 0.6459, 0.6679], ["O", 0.9781, 0.0352, 0.8592], ["O", 0.3147, 0.2146, 0.7452], ["O", 0.0945, 0.3346, 0.7947], ["O", 0.6878, 0.4931, 0.8071], ["O", 0.3601, 0.2089, 0.9578], ["O", 0.7533, 0.194, 0.8051], ["O", 0.8811, 0.0324, 0.8027], ["Ga", 0.8258, 0.9915, 0.7637], ["Ga", 0.6807, 0.4807, 0.7659], ["Ga", 0.1351, 0.0681, 0.7398], ["O", 0.4571, 0.7587, 0.7499], ["Ga", 0.8535, 0.3593, 0.866], ["O", 0.0155, 0.5011, 0.6476], ["O", 0.3629, 0.0947, 0.6934], ["Ga", 0.3632, 0.5164, 0.672], ["Ti", 0.6158, 0.9875, 0.8956], ["O", 0.6419, 0.8959, 0.7011], ["Ti", 0.5597, 0.6345, 0.8815], ["O", 0.7133, 0.0067, 0.8529], ["Ga", 0.6696, 0.1757, 0.6691], ["O", 0.832, 0.151, 0.9603], ["Ga", 0.8877, 0.9048, 0.8886], ["O", 0.4667, 0.9195, 0.8164], ["Ga", 0.9975, 0.6826, 0.7288], ["O", 0.4778, 0.519, 0.9602], ["O", 0.7537, 0.762, 0.8624], ["Ti", 0.5337, 0.9603, 0.7294], ["Ga", 0.9662, 0.888, 0.6822], ["O", 0.1816, 0.8183, 0.8638], ["Ti", 0.5377, 0.8442, 0.6671], ["O", 0.6531, 0.7212, 0.9143], ["Ga", 0.9689, 0.772, 0.7848], ["Ti", 0.2839, 0.6342, 0.7227], ["O", 0.6206, 0.2974, 0.6512], ["Ga", 0.9299, 0.2177, 0.8125], ["O", 0.5321, 0.363, 0.7093], ["O", 0.3448, 0.9982, 0.9163], ["O", 0.6753, 0.2451, 0.855], ["O", 0.6777, 0.8441, 0.6481], ["Ga", 0.6654, 0.7479, 0.7134], ["O", 0.6969, 0.0454, 0.7548], ["O", 0.0041, 0.1253, 0.7515], ["O", 0.5404, 0.525, 0.7576], ["Ti", 0.8185, 0.303, 0.9396], ["Ga", 0.2813, 0.9136, 0.6839], ["O", 0.8394, 0.2168, 0.6522], ["Ga", 0.0909, 0.2221, 0.8673], ["O", 0.8887, 0.6831, 0.6484], ["O", 0.1667, 0.8299, 0.9592], ["O", 0.5363, 0.9993, 0.6498], ["O", 0.6218, 0.297, 0.7582], ["O", 0.351, 0.6998, 0.96], ["Ga", 0.3212, 0.9837, 0.8763], ["O", 0.0879, 0.8127, 0.6966], ["O", 0.0884, 0.7347, 0.8055], ["Ti", 0.328, 0.3459, 0.935], ["O", 0.4081, 0.5296, 0.9088], ["Ga", 0.0276, 0.3671, 0.6708], ["O", 0.4897, 0.4788, 0.6503], ["O", 0.5708, 0.4913, 0.8609], ["O", 0.9442, 0.434, 0.9624], ["O", 0.3829, 0.831, 0.6995], ["Ti", 0.5388, 0.6859, 0.7729], ["Ga", 0.3923, 0.4022, 0.7278], ["Ti", 0.3467, 0.8641, 0.942], ["O", 0.2186, 0.2575, 0.8991], ["O", 0.2274, 0.6114, 0.8353], ["O", 0.4679, 0.3055, 0.909], ["O", 0.1345, 0.3102, 0.6484], ["Ga", 0.1683, 0.1766, 0.6696], ["O", 0.4674, 0.002, 0.9639], ["Ga", 0.4713, 0.3137, 0.6708], ["O", 0.0016, 0.2907, 0.7066], ["Ti", 0.6185, 0.0807, 0.8355], ["O", 0.4348, 0.0199, 0.7474], ["O", 0.1984, 0.3325, 0.9591], ["Ti", 0.0527, 0.3165, 0.7438], ["Ti", 0.5038, 0.6777, 0.9392], ["O", 0.3176, 0.19, 0.647], ["O", 0.1946, 0.8117, 0.6498], ["O", 0.9972, 0.8551, 0.9068], ["Ga", 0.4656, 0.1853, 0.7281], ["O", 0.6378, 0.1329, 0.9169], ["O", 0.396, 0.6762, 0.6482], ["Ti", 0.1003, 0.6758, 0.8396], ["O", 0.6181, 0.7907, 0.8081], ["O", 0.0227, 0.0035, 0.6496], ["Ga", 0.7341, 0.2241, 0.7653], ["O", 0.968, 0.9707, 0.9608], ["Ti", 0.7561, 0.5907, 0.8378], ["Ga", 0.8155, 0.9834, 0.9472], ["O", 0.3455, 0.1458, 0.8599], ["O", 0.0819, 0.0576, 0.7013], ["O", 0.6567, 0.301, 0.9576], ["O", 0.8876, 0.3709, 0.9044], ["O", 0.9172, 0.3417, 0.7577], ["O", 0.057, 0.8879, 0.7542], ["O", 0.3012, 0.3395, 0.6906], ["Ga", 0.2307, 0.4519, 0.8188], ["O", 0.4824, 0.8387, 0.9174], ["O", 0.4892, 0.9903, 0.8694], ["O", 0.8581, 0.7642, 0.8158]]}, "structure_after_r2scan": {"lattice_angstrom": [[9.567, 5.524, 0.0], [-9.567, 5.524, 0.0], [0.0, 0.0, 46.017]], "sites_fractional": [["Ga", 0.0019, 0.498, 0.6073], ["Ga", 0.1735, 0.8341, 0.6101], ["Ga", 0.0013, 0.998, 0.6093], ["Ga", 0.1639, 0.3292, 0.6081], ["Ga", 0.3386, 0.6658, 0.6096], ["Ga", 0.3316, 0.1685, 0.6083], ["Ga", 0.5007, 0.4973, 0.611], ["Ga", 0.6708, 0.8336, 0.6087], ["Ga", 0.5047, 0.0001, 0.6089], ["Ga", 0.6618, 0.3297, 0.6111], ["Ga", 0.8399, 0.6689, 0.6099], ["Ga", 0.8362, 0.1715, 0.6118], ["N", 0.1714, 0.6663, 0.5956], ["N", 0.338, 0.0022, 0.5964], ["N", 0.1643, 0.1645, 0.5944], ["N", 0.3337, 0.4969, 0.596], ["N", 0.5024, 0.8333, 0.595], ["N", 0.5011, 0.3334, 0.5954], ["N", 0.6699, 0.6648, 0.5967], ["N", 0.8363, 0.0045, 0.5965], ["N", 0.6694, 0.1681, 0.5962], ["N", 0.8311, 0.4968, 0.5967], ["N", 0.0063, 0.8342, 0.5954], ["N", 0.9994, 0.3317, 0.5948], ["Ga", 0.1679, 0.6671, 0.5533], ["Ga", 0.3339, 0.0002, 0.5536], ["Ga", 0.1661, 0.1662, 0.5528], ["Ga", 0.3336, 0.4996, 0.5535], ["Ga", 0.5002, 0.8334, 0.553], ["Ga", 0.5006, 0.3338, 0.5534], ["Ga", 0.6669, 0.6659, 0.5538], ["Ga", 0.8341, 0.0016, 0.5538], ["Ga", 0.6676, 0.1674, 0.5537], ["Ga", 0.832, 0.4992, 0.5538], ["Ga", 0.0011, 0.8337, 0.5533], ["Ga", 0.9994, 0.3323, 0.5529], ["N", 0.0, 0.5, 0.5394], ["N", 0.1667, 0.8333, 0.5394], ["N", 0.0, 0.0, 0.5394], ["N", 0.1667, 0.3333, 0.5394], ["N", 0.3333, 0.6667, 0.5394], ["N", 0.3333, 0.1667, 0.5394], ["N", 0.5, 0.5, 0.5394], ["N", 0.6667, 0.8333, 0.5394], ["N", 0.5, 0.0, 0.5394], ["N", 0.6667, 0.3333, 0.5394], ["N", 0.8333, 0.6667, 0.5394], ["N", 0.8333, 0.1667, 0.5394], ["Ga", 0.0, 0.5, 0.4968], ["Ga", 0.1667, 0.8333, 0.4968], ["Ga", 0.0, 0.0, 0.4968], ["Ga", 0.1667, 0.3333, 0.4968], ["Ga", 0.3333, 0.6667, 0.4968], ["Ga", 0.3333, 0.1667, 0.4968], ["Ga", 0.5, 0.5, 0.4968], ["Ga", 0.6667, 0.8333, 0.4968], ["Ga", 0.5, 0.0, 0.4968], ["Ga", 0.6667, 0.3333, 0.4968], ["Ga", 0.8333, 0.6667, 0.4968], ["Ga", 0.8333, 0.1667, 0.4968], ["N", 0.1667, 0.6667, 0.4829], ["N", 0.3333, 1.0, 0.4829], ["N", 0.1667, 0.1667, 0.4829], ["N", 0.3333, 0.5, 0.4829], ["N", 0.5, 0.8333, 0.4829], ["N", 0.5, 0.3333, 0.4829], ["N", 0.6667, 0.6667, 0.4829], ["N", 0.8333, 1.0, 0.4829], ["N", 0.6667, 0.1667, 0.4829], ["N", 0.8333, 0.5, 0.4829], ["N", 0.0, 0.8333, 0.4829], ["N", 1.0, 0.3333, 0.4829], ["Ga", 0.1667, 0.6667, 0.4404], ["Ga", 0.3333, 1.0, 0.4404], ["Ga", 0.1667, 0.1667, 0.4404], ["Ga", 0.3333, 0.5, 0.4404], ["Ga", 0.5, 0.8333, 0.4404], ["Ga", 0.5, 0.3333, 0.4404], ["Ga", 0.6667, 0.6667, 0.4404], ["Ga", 0.8333, 1.0, 0.4404], ["Ga", 0.6667, 0.1667, 0.4404], ["Ga", 0.8333, 0.5, 0.4404], ["Ga", 0.0, 0.8333, 0.4404], ["Ga", 1.0, 0.3333, 0.4404], ["N", 0.0, 0.5, 0.4265], ["N", 0.1667, 0.8333, 0.4265], ["N", 0.0, 0.0, 0.4265], ["N", 0.1667, 0.3333, 0.4265], ["N", 0.3333, 0.6667, 0.4265], ["N", 0.3333, 0.1667, 0.4265], ["N", 0.5, 0.5, 0.4265], ["N", 0.6667, 0.8333, 0.4265], ["N", 0.5, 0.0, 0.4265], ["N", 0.6667, 0.3333, 0.4265], ["N", 0.8333, 0.6667, 0.4265], ["N", 0.8333, 0.1667, 0.4265], ["Ga", 0.0, 0.5, 0.384], ["Ga", 0.1667, 0.8333, 0.384], ["Ga", 0.0, 0.0, 0.384], ["Ga", 0.1667, 0.3333, 0.384], ["Ga", 0.3333, 0.6667, 0.384], ["Ga", 0.3333, 0.1667, 0.384], ["Ga", 0.5, 0.5, 0.384], ["Ga", 0.6667, 0.8333, 0.384], ["Ga", 0.5, 0.0, 0.384], ["Ga", 0.6667, 0.3333, 0.384], ["Ga", 0.8333, 0.6667, 0.384], ["Ga", 0.8333, 0.1667, 0.384], ["N", 0.1667, 0.6667, 0.3701], ["N", 0.3333, 1.0, 0.3701], ["N", 0.1667, 0.1667, 0.3701], ["N", 0.3333, 0.5, 0.3701], ["N", 0.5, 0.8333, 0.3701], ["N", 0.5, 0.3333, 0.3701], ["N", 0.6667, 0.6667, 0.3701], ["N", 0.8333, 1.0, 0.3701], ["N", 0.6667, 0.1667, 0.3701], ["N", 0.8333, 0.5, 0.3701], ["N", 0.0, 0.8333, 0.3701], ["N", 1.0, 0.3333, 0.3701], ["H", 0.3333, 1.0, 0.3479], ["H", 0.1667, 0.1667, 0.3479], ["H", 0.3333, 0.5, 0.3479], ["H", 0.5, 0.8333, 0.3479], ["H", 0.6667, 0.6667, 0.3479], ["H", 0.6667, 0.1667, 0.3479], ["H", 0.8333, 0.5, 0.3479], ["H", 0.0, 0.8333, 0.3479], ["H", 1.0, 0.3333, 0.3479], ["Ga", 0.9929, 0.4958, 0.9997], ["Ga", 0.164, 0.8334, 0.0001], ["Ga", 0.9972, 0.9988, 0.0007], ["Ga", 0.1673, 0.3344, 0.999], ["Ga", 0.3305, 0.6683, 0.0001], ["Ga", 0.3335, 0.1709, 0.9982], ["Ga", 0.4987, 0.5037, 0.0001], ["Ga", 0.6628, 0.8326, 0.0027], ["Ga", 0.4986, 0.0022, 0.0032], ["Ga", 0.6652, 0.3344, 0.9984], ["Ga", 0.8335, 0.6666, 0.9991], ["Ga", 0.8341, 0.1683, 0.0011], ["N", 0.1616, 0.6644, 0.013], ["N", 0.3294, 0.0032, 0.0141], ["N", 0.1659, 0.1668, 0.013], ["N", 0.3312, 0.5024, 0.0139], ["N", 0.4961, 0.8339, 0.0153], ["N", 0.5001, 0.3365, 0.013], ["N", 0.6663, 0.6667, 0.0141], ["N", 0.8317, 0.0007, 0.0146], ["N", 0.6673, 0.1694, 0.0141], ["N", 0.8286, 0.498, 0.014], ["N", 0.0001, 0.8345, 0.0143], ["N", 0.0021, 0.333, 0.014], ["Ga", 0.1657, 0.6661, 0.056], ["Ga", 0.3318, 0.0007, 0.0564], ["Ga", 0.167, 0.1669, 0.0558], ["Ga", 0.3329, 0.5002, 0.0562], ["Ga", 0.4992, 0.833, 0.0572], ["Ga", 0.5005, 0.3338, 0.0558], ["Ga", 0.667, 0.6659, 0.0564], ["Ga", 0.8336, 0.0005, 0.0568], ["Ga", 0.6674, 0.168, 0.0565], ["Ga", 0.8323, 0.4996, 0.056], ["Ga", 0.9999, 0.8332, 0.0564], ["Ga", 0.0011, 0.3336, 0.0563], ["N", 0.0, 0.5, 0.0703], ["N", 0.1667, 0.8333, 0.0703], ["N", 0.0, 0.0, 0.0703], ["N", 0.1667, 0.3333, 0.0703], ["N", 0.3333, 0.6667, 0.0703], ["N", 0.3333, 0.1667, 0.0703], ["N", 0.5, 0.5, 0.0703], ["N", 0.6667, 0.8333, 0.0703], ["N", 0.5, 0.0, 0.0703], ["N", 0.6667, 0.3333, 0.0703], ["N", 0.8333, 0.6667, 0.0703], ["N", 0.8333, 0.1667, 0.0703], ["Ga", 0.0, 0.5, 0.1129], ["Ga", 0.1667, 0.8333, 0.1129], ["Ga", 0.0, 0.0, 0.1129], ["Ga", 0.1667, 0.3333, 0.1129], ["Ga", 0.3333, 0.6667, 0.1129], ["Ga", 0.3333, 0.1667, 0.1129], ["Ga", 0.5, 0.5, 0.1129], ["Ga", 0.6667, 0.8333, 0.1129], ["Ga", 0.5, 0.0, 0.1129], ["Ga", 0.6667, 0.3333, 0.1129], ["Ga", 0.8333, 0.6667, 0.1129], ["Ga", 0.8333, 0.1667, 0.1129], ["N", 0.1667, 0.6667, 0.1268], ["N", 0.3333, 1.0, 0.1268], ["N", 0.1667, 0.1667, 0.1268], ["N", 0.3333, 0.5, 0.1268], ["N", 0.5, 0.8333, 0.1268], ["N", 0.5, 0.3333, 0.1268], ["N", 0.6667, 0.6667, 0.1268], ["N", 0.8333, 1.0, 0.1268], ["N", 0.6667, 0.1667, 0.1268], ["N", 0.8333, 0.5, 0.1268], ["N", 0.0, 0.8333, 0.1268], ["N", 1.0, 0.3333, 0.1268], ["Ga", 0.1667, 0.6667, 0.1693], ["Ga", 0.3333, 1.0, 0.1693], ["Ga", 0.1667, 0.1667, 0.1693], ["Ga", 0.3333, 0.5, 0.1693], ["Ga", 0.5, 0.8333, 0.1693], ["Ga", 0.5, 0.3333, 0.1693], ["Ga", 0.6667, 0.6667, 0.1693], ["Ga", 0.8333, 1.0, 0.1693], ["Ga", 0.6667, 0.1667, 0.1693], ["Ga", 0.8333, 0.5, 0.1693], ["Ga", 0.0, 0.8333, 0.1693], ["Ga", 1.0, 0.3333, 0.1693], ["N", 0.0, 0.5, 0.1832], ["N", 0.1667, 0.8333, 0.1832], ["N", 0.0, 0.0, 0.1832], ["N", 0.1667, 0.3333, 0.1832], ["N", 0.3333, 0.6667, 0.1832], ["N", 0.3333, 0.1667, 0.1832], ["N", 0.5, 0.5, 0.1832], ["N", 0.6667, 0.8333, 0.1832], ["N", 0.5, 0.0, 0.1832], ["N", 0.6667, 0.3333, 0.1832], ["N", 0.8333, 0.6667, 0.1832], ["N", 0.8333, 0.1667, 0.1832], ["Ga", 0.0, 0.5, 0.2258], ["Ga", 0.1667, 0.8333, 0.2258], ["Ga", 0.0, 0.0, 0.2258], ["Ga", 0.1667, 0.3333, 0.2258], ["Ga", 0.3333, 0.6667, 0.2258], ["Ga", 0.3333, 0.1667, 0.2258], ["Ga", 0.5, 0.5, 0.2258], ["Ga", 0.6667, 0.8333, 0.2258], ["Ga", 0.5, 0.0, 0.2258], ["Ga", 0.6667, 0.3333, 0.2258], ["Ga", 0.8333, 0.6667, 0.2258], ["Ga", 0.8333, 0.1667, 0.2258], ["N", 0.1667, 0.6667, 0.2397], ["N", 0.3333, 1.0, 0.2397], ["N", 0.1667, 0.1667, 0.2397], ["N", 0.3333, 0.5, 0.2397], ["N", 0.5, 0.8333, 0.2397], ["N", 0.5, 0.3333, 0.2397], ["N", 0.6667, 0.6667, 0.2397], ["N", 0.8333, 1.0, 0.2397], ["N", 0.6667, 0.1667, 0.2397], ["N", 0.8333, 0.5, 0.2397], ["N", 0.0, 0.8333, 0.2397], ["N", 1.0, 0.3333, 0.2397], ["H", 0.3333, 1.0, 0.2618], ["H", 0.1667, 0.1667, 0.2618], ["H", 0.3333, 0.5, 0.2618], ["H", 0.5, 0.8333, 0.2618], ["H", 0.6667, 0.6667, 0.2618], ["H", 0.6667, 0.1667, 0.2618], ["H", 0.8333, 0.5, 0.2618], ["H", 0.0, 0.8333, 0.2618], ["H", 1.0, 0.3333, 0.2618], ["O", 0.4786, 0.5997, 0.706], ["O", 0.2083, 0.5366, 0.688], ["O", 0.263, 0.3584, 0.8486], ["O", 0.856, 0.6704, 0.9606], ["O", 0.623, 0.1243, 0.7063], ["Ti", 0.4277, 0.7484, 0.8257], ["O", 0.7977, 0.9995, 0.9074], ["Ga", 0.9938, 0.8231, 0.9438], ["O", 0.9234, 0.5531, 0.6988], ["O", 0.8574, 0.6121, 0.7589], ["O", 0.8988, 0.5458, 0.8511], ["O", 0.3774, 0.5862, 0.7996], ["Ga", 0.4933, 0.1819, 0.9341], ["Ti", 0.3913, 0.3144, 0.8744], ["O", 0.1453, 0.6574, 0.7366], ["O", 0.6542, 0.8369, 0.9626], ["O", 0.9774, 0.2984, 0.8517], ["Ga", 0.7746, 0.8823, 0.8295], ["O", 0.4858, 0.7271, 0.8613], ["O", 0.7131, 0.7955, 0.7545], ["O", 0.8268, 0.7577, 0.7033], ["O", 0.2443, 0.4536, 0.7413], ["Ti", 0.0102, 0.648, 0.6676], ["O", 0.9893, 0.0516, 0.8602], ["O", 0.3065, 0.2076, 0.7451], ["O", 0.0889, 0.3226, 0.7956], ["O", 0.6862, 0.4819, 0.8075], ["O", 0.3607, 0.2112, 0.9581], ["O", 0.7548, 0.1893, 0.8054], ["O", 0.8751, 0.0216, 0.803], ["Ga", 0.8185, 0.9836, 0.7639], ["Ga", 0.674, 0.4722, 0.7663], ["Ga", 0.1265, 0.0611, 0.7394], ["O", 0.4485, 0.7527, 0.7494], ["Ga", 0.8554, 0.3617, 0.8662], ["O", 0.015, 0.5014, 0.6475], ["O", 0.3722, 0.0978, 0.6926], ["Ga", 0.362, 0.5128, 0.6723], ["Ti", 0.6164, 0.993, 0.8957], ["O", 0.636, 0.8846, 0.7016], ["Ti", 0.5618, 0.6409, 0.8813], ["O", 0.7107, 0.0053, 0.8521], ["Ga", 0.6684, 0.172, 0.6688], ["O", 0.8319, 0.1537, 0.9603], ["Ga", 0.8917, 0.9166, 0.8875], ["O", 0.4626, 0.9197, 0.8169], ["Ga", 0.9923, 0.6892, 0.7283], ["O", 0.4793, 0.5227, 0.9601], ["O", 0.7539, 0.7701, 0.8626], ["Ti", 0.5325, 0.9582, 0.7288], ["Ga", 0.9636, 0.8843, 0.6809], ["O", 0.1838, 0.8225, 0.8638], ["Ti", 0.5361, 0.8404, 0.6672], ["O", 0.6537, 0.7287, 0.9142], ["Ga", 0.9581, 0.7637, 0.7845], ["Ti", 0.2769, 0.632, 0.7229], ["O", 0.6166, 0.2923, 0.6513], ["Ga", 0.9279, 0.2058, 0.8145], ["O", 0.5283, 0.3589, 0.7102], ["O", 0.3448, 0.0025, 0.9164], ["O", 0.6772, 0.2482, 0.855], ["O", 0.6775, 0.8419, 0.6483], ["Ga", 0.664, 0.7399, 0.7137], ["O", 0.6919, 0.0403, 0.7553], ["O", 0.9957, 0.1168, 0.7511], ["O", 0.5321, 0.5155, 0.7588], ["Ti", 0.8195, 0.3064, 0.9398], ["Ga", 0.283, 0.915, 0.6836], ["O", 0.8389, 0.2172, 0.6517], ["Ga", 0.0975, 0.2346, 0.869], ["O", 0.8932, 0.691, 0.6486], ["O", 0.1659, 0.833, 0.9589], ["O", 0.5361, 0.9958, 0.6496], ["O", 0.6177, 0.2888, 0.7586], ["O", 0.351, 0.7039, 0.96], ["Ga", 0.3211, 0.9891, 0.8765], ["O", 0.0904, 0.8161, 0.6957], ["O", 0.0802, 0.7341, 0.8059], ["Ti", 0.3316, 0.3502, 0.936], ["O", 0.4109, 0.5373, 0.9087], ["Ga", 0.0282, 0.3683, 0.6709], ["O", 0.4862, 0.4726, 0.6506], ["O", 0.5734, 0.4965, 0.8611], ["O", 0.9468, 0.4389, 0.9621], ["O", 0.3809, 0.8285, 0.6989], ["Ti", 0.5274, 0.6772, 0.7725], ["Ga", 0.3872, 0.3987, 0.728], ["Ti", 0.3461, 0.8662, 0.9419], ["O", 0.2243, 0.2663, 0.9003], ["O", 0.2201, 0.6101, 0.835], ["O", 0.471, 0.3118, 0.9095], ["O", 0.1333, 0.3105, 0.6482], ["Ga", 0.1627, 0.1749, 0.6693], ["O", 0.4675, 0.0042, 0.9636], ["Ga", 0.4658, 0.3048, 0.6716], ["O", 1.0, 0.2848, 0.7059], ["Ti", 0.6172, 0.0825, 0.8356], ["O", 0.4281, 0.0136, 0.7462], ["O", 0.1987, 0.3352, 0.9593], ["Ti", 0.0479, 0.31, 0.7434], ["Ti", 0.5033, 0.6809, 0.9387], ["O", 0.3118, 0.1849, 0.6471], ["O", 0.1973, 0.8123, 0.6493], ["O", 0.9958, 0.8606, 0.9062], ["Ga", 0.459, 0.1817, 0.7292], ["O", 0.6379, 0.1385, 0.917], ["O", 0.3961, 0.6727, 0.6483], ["Ti", 0.0971, 0.6786, 0.8401], ["O", 0.6057, 0.784, 0.8074], ["O", 0.0173, 0.0034, 0.649], ["Ga", 0.735, 0.2208, 0.7658], ["O", 0.9679, 0.9738, 0.9605], ["Ti", 0.7513, 0.5839, 0.8377], ["Ga", 0.8157, 0.9866, 0.9468], ["O", 0.3465, 0.1518, 0.8601], ["O", 0.0802, 0.0531, 0.7007], ["O", 0.6575, 0.3039, 0.9578], ["O", 0.8903, 0.3724, 0.9047], ["O", 0.9157, 0.3405, 0.7568], ["O", 0.048, 0.8778, 0.7533], ["O", 0.2972, 0.335, 0.6907], ["Ga", 0.2228, 0.449, 0.8189], ["O", 0.4818, 0.8434, 0.9172], ["O", 0.4898, 0.9958, 0.8697], ["O", 0.8437, 0.7537, 0.815]]}, "definitions": "The barrier for holes is the channel's valence edge less the insulator's, and that for electrons is the insulator's conduction edge less the channel's. By our own rule, the glass's valence edge passes over one filled level for every 20 anions, which in oxides usually puts it 0.2 to 0.7 eV under the highest, and with nitrogen can put it further. Its conduction edge passes over up to as many empty levels that are spread over fewer than ten atoms.", "run_times": ["r²SCAN and HSE06 on the channel's crystal (4 atoms): 11 s on 16 vCPUs (Intel Xeon).", "melt, quench and vibrations of the glass with PET-MAD, 6 runs (116 atoms): 2,229 to 3,043 s each on 4 vCPUs (AMD EPYC).", "r²SCAN relaxation of the glass in the DFT code, 6 runs (116 atoms): 221 to 448 s each on 16 vCPUs (AMD EPYC).", "levels of the glass in the DFT code, once with HSE06 and twice with dielectric-dependent PBE0, 6 runs (116 atoms): 527 to 951 s each on 16 vCPUs (AMD EPYC, Intel Xeon).", "melt and quench of the insulator on the channel with PET-MAD, 10 runs (293 atoms): 1,078 to 2,551 s each on 16 vCPUs (AMD EPYC, Intel Xeon).", "r²SCAN relaxation of the stack in the DFT code, 10 runs (383 atoms): 368 to 882 s each on 16 vCPUs (AMD EPYC, Intel Xeon)."]}